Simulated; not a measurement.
{"step": "CH3NC(CH3)NC* + O* → CH2NC(CH3)NC* + OH*", "face": "Ni(111)", "about": "Part of a network of reactions for the thermal atomic layer deposition of Ni on itself. The slab was cut from the crystal at rev-vdW-DF2's lattice (a = 3.497 Å), and is 6.1 Å thick, with its lowest 50% of atoms held. It's a magnet in rev-vdW-DF2, with up to 0.7 μB on an atom, and the learned potentials that proposed its structures take no spin. In rev-vdW-DF2's tests of this slab with Cl, CO and an adatom, a finer k-mesh than the energies' moved an energy of adsorption by up to 0.01 eV (0.8%), a wider cell (where the site was the same) by 0.007 eV (0.4%), and more held layers by 0.01 eV (0.6%), where the percentages are of those energies' mean size. r²SCAN+rVV10 makes the clean slab a stronger magnet than rev-vdW-DF2 does (0.81 μB an atom against 0.65), and can stand apart on it: counted from CH₄ and H₂, it puts a C atom 0.48 eV higher, against at most 0.13 on the pure metals without spin.", "method": "Plane-wave PAW DFT in our DFT code. rev-vdW-DF2 made the structures and vibrations, from starts that learned potentials proposed, and r²SCAN+rVV10, optB88-vdW and RPBE are single points on those structures. optB88-vdW is close kin to rev-vdW-DF2, so their agreement shows little, and RPBE has no dispersion, so it binds large fragments too weakly. A star marks what is adsorbed. Each fragment is alone in its cell on a clean face, where a film that grows is crowded and rough. Energies are electronic, with no zero-point energy unless they say so. The slab is Ni64, with its lowest 32 atoms held, in a cell of 0.85 nm² by 25 Å, with a dipole correction. Its k-mesh is 2×2 shifted for structures and 3×3 shifted for energies, which are extrapolated from a Gaussian smearing of 0.2 eV. Each energy had a search for lower electronic states. rev-vdW-DF2's also tested for a magnet, and the other methods have spin only where it found one. Wavenumbers are with the slab held still, so by the reduced mass the stretch of a bond to one of its atoms is too low, by up to about half where that atom is much the lighter. Reactants and products are each at their lowest found, and apart, from runs that aren't among those timed here. Atoms count as bonded within 1.22 times the sum of their covalent radii plus 0.1 Å, and hollows of different stacking aren't told apart.", "search": "The learned potential PET-MAD began 18 scans and 40 guesses with the bonds half made, and refined the lowest, which it also tried at 24 other places. Another learned potential climbed from 32 copies of the lowest tops. DFT tried 3 of the lowest paths, and a lower one may exist. Moves between sites and conformers are taken to be faster than the step. One calculator jumped between all these structures, which is the likely cause of any warning on its trajectory's energy.", "known_errors": ["Against 15 barriers of small molecules on Ru, Rh, Ir and NiAl, derived from measurements (three are those of functionals that match molecular beams, one of them RPBE), the mean absolute error was 0.41 eV (46% of the mean size) in rev-vdW-DF2, 0.50 (55%) in r²SCAN+rVV10, 0.35 (39%) in optB88-vdW and 0.16 (18%) in RPBE. On average rev-vdW-DF2 put the 7 from the gas 0.56 eV (77%) too low, the 5 splittings on the surface 0.29 eV (31%) too low and the 3 recombinations 0.28 eV (22%) too high. In rev-vdW-DF2, 29 differences between them of over 0.2 eV (0.87 on average) were 58% off, and 86% had the right sign. So rev-vdW-DF2 missed our pass mark (0.2 eV and 25%, with differences under 50% off and 85% right in sign). RPBE met it. Trends between faces are barely tested. No measured case had a halogen, a precursor or a large ligand, or was on Mo or a silicide.", "A random 162 steps were searched again on PET-MAD alone, about three times as hard and from another seed. In rev-vdW-DF2 its top was over 0.1 eV lower (about 14% of a typical barrier) in 24, and that much higher in 11. Only 10 of the lower ones were converged saddles that lead to the products, and those were at most 0.5 eV lower.", "As a test of the program alone, VASP made r²SCAN+rVV10 single points on the same structures for 1099 steps of smaller fragments without spin. Its barriers differed from our DFT code's by a mean 0.004 eV (0.6% of their mean size), and by at most 0.03."], "outcome": "The top is a saddle that was converged on DFT's forces, with a negative curvature along its mode. DFT relaxations from its two sides gave the structures before and after it. Those could stop at 0.05 eV/Å, so either may be a shelf and no true minimum.", "top_above_the_reactants_eV": {"rev-vdW-DF2": 1.21, "r²SCAN+rVV10": 1.11, "optB88-vdW": 1.24, "RPBE": 1.32, "range": "0.21 eV, 17% of their mean size (0.13 eV without RPBE)"}, "reaction_energy_eV": {"rev-vdW-DF2": 0.28, "r²SCAN+rVV10": 0.2, "optB88-vdW": 0.32, "RPBE": 0.51, "range": "0.31 eV, 95% of their mean size (0.12 eV without RPBE)", "signs": "agree"}, "rates": {"about": "By transition-state theory, at kT/h over the highest in free energy of the top and the two sides, with no tunnelling, diffusion or count of equivalent paths. Where two fragments meet, a constant is per site, and is to be multiplied by both coverages. The adsorbate's atoms vibrate harmonically on a rigid slab, with imaginary modes and those under 50 cm⁻¹ raised to that, which understates the entropy of what is loosely bound.", "°C": [200, 300, 400], "forward": {"rev-vdW-DF2_zero_point_change_to_the_top_eV": -0.16, "rev-vdW-DF2_prefactor_over_the_top_at_300_°C_per_s": "1.0e+12", "log10_rate_constant_per_s": {"rev-vdW-DF2": [0.8, 2.8, 4.2], "r²SCAN+rVV10": [1.8, 3.6, 4.9], "optB88-vdW": [0.4, 2.4, 3.9], "RPBE": [-0.4, 1.8, 3.3], "range": [2.2, 1.8, 1.6], "range_without_RPBE": [1.4, 1.2, 1.0]}}, "backward": {"rev-vdW-DF2_zero_point_change_to_the_top_eV": -0.09, "rev-vdW-DF2_prefactor_over_the_top_at_300_°C_per_s": "2.4e+12", "log10_rate_constant_per_s": {"rev-vdW-DF2": [3.4, 5.0, 6.1], "r²SCAN+rVV10": [3.6, 5.2, 6.2], "optB88-vdW": [3.5, 5.0, 6.1], "RPBE": [4.7, 6.1, 7.0], "range": [1.3, 1.1, 0.9], "range_without_RPBE": [0.2, 0.2, 0.1]}}}, "in_rev-vdW-DF2": {"apart": {"CH3NC(CH3)NC*": "C to 3 Ni; N to 1 Ni", "O*": "O to 3 Ni", "CH2NC(CH3)NC*": "C to 3 Ni; N to 1 Ni; C to 1 Ni", "OH*": "O to 3 Ni"}, "along_the_path": {"before": {"eV_against_the_top_on_the_structures_mesh": -1.25, "parting_C9–H12_Å": 1.1, "forming_H12–O13_Å": 2.59, "bonded": "C to 3 Ni; N to 1 Ni; O to 3 Ni"}, "top": {"eV_against_the_top_on_the_structures_mesh": 0.0, "parting_C9–H12_Å": 1.56, "forming_H12–O13_Å": 1.1, "bonded": "C to 3 Ni; N to 1 Ni; O to 3 Ni"}, "after": {"eV_against_the_top_on_the_structures_mesh": -0.23, "parting_C9–H12_Å": 2.97, "forming_H12–O13_Å": 0.97, "bonded": "C to 3 Ni; N to 1 Ni; O to 3 Ni"}}, "at_the_top": {"bonds_to_the_slab_Å": {"C1–Ni(s)": [1.88, 1.88, 1.89], "N8–Ni(s)": [1.99], "O13–Ni(s)": [1.91, 1.94, 1.95]}, "own_bonds_Å": {"C1–N2": 1.28, "N2–C3": 1.33, "C3–C4": 1.5, "C3–N8": 1.36, "N8–C9": 1.37}, "bader_charge_e": -1.17, "bader_charges_e": {"C1": 0.25, "N2": -1.24, "C3": 0.99, "C4": 0.03, "N8": -1.1, "C9": 0.28, "O13": -1.02}, "work_function_eV": {"clean": 5.33, "with_it": 4.29}, "d_band_centre_of_the_bonded_atoms_when_clean_eV": -1.46, "moment_of_the_cell_μB": {"clean": 41.45, "with_it": 40.19}, "largest_move_of_a_slab_atom_Å": 0.3, "wavenumbers_cm-1": "869i 69 116 162 193 232 237 285 299 353 371 395 405 416 460 544 568 611 626 805 962 983 1006 1040 1132 1194 1269 1322 1361 1418 1429 1448 1473 1533 2934 2959 2986 3062 3085", "structure_Å": "C1 0.00 0.00 1.24; N2 0.01 0.32 2.48; C3 -0.09 1.53 3.03; C4 -0.16 1.59 4.53; H5 0.57 2.30 4.94; H6 -1.16 1.90 4.87; H7 0.04 0.59 4.93; N8 -0.11 2.66 2.28; C9 -0.45 3.85 2.87; H10 -0.02 4.75 2.41; H11 -0.61 3.88 3.95; H12 -1.82 4.08 2.17; O13 -2.47 4.15 1.28; Ni(s) -0.03 -1.52 0.12; Ni(s) -1.30 0.57 -0.01; Ni(s) 1.28 0.59 0.00; Ni(s) 0.03 2.71 0.29; Ni(s) -3.78 4.93 0.08; Ni(s) -2.50 2.69 0.05; Ni(s) -1.23 4.91 -0.01"}}, "run_times": ["a search for a fragment's poses with the learned potential PET-MAD (76 atoms): 743 s on 16 vCPUs (AMD EPYC).", "a search for a step's saddles with the learned potential PET-MAD (77 atoms): 1,854 s on 16 vCPUs (AMD EPYC).", "rev-vdW-DF2 search for a saddle and its ends in our DFT code, with the learned potential PET-MAD choosing the steps (77 atoms): 1,816 s on 16 vCPUs (Intel Xeon).", "rev-vdW-DF2 relaxation of a slab in our DFT code (64 atoms): 78 s on 16 vCPUs (AMD EPYC).", "rev-vdW-DF2 single point on a slab in our DFT code, with a search for lower electronic states, 3 runs (64 to 77 atoms): 123 to 828 s each on 16 vCPUs (AMD EPYC, Intel Xeon).", "r²SCAN+rVV10 single point on a slab in our DFT code, with a search for lower electronic states, 2 runs (64 to 77 atoms): 859 to 1,013 s each on 16 vCPUs (AMD EPYC, Intel Xeon).", "optB88-vdW single point on a slab in our DFT code, with a search for lower electronic states, 2 runs (64 to 77 atoms): 463 to 660 s each on 16 vCPUs (Intel Xeon).", "RPBE single point on a slab in our DFT code, with a search for lower electronic states, 2 runs (64 to 77 atoms): 171 to 187 s each on 16 vCPUs (AMD EPYC, Intel Xeon).", "searches for saddles and their ends with a learned potential, and not DFT (77 atoms): 18 s on one shared H100.", "rev-vdW-DF2 force constants of an adsorbate by finite differences in our DFT code, 3 runs (77 atoms): 450 to 990 s each on 16 vCPUs (AMD EPYC)."]}